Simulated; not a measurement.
{"material": "amorphous Ge₄₉Sb₁₈Se₃₃", "nominal_atomic_percent": {"Ge": 49.0, "Sb": 18.0, "Se": 33.0}, "how_its_cells_were_made": "A learned potential (a NEP) cooled 6 melts of about 100 atoms (starting temperature 1200 K) at 0.7 K/ps, under 0.3 GPa, and another, PET-MAD, annealed them. VASP, in r²SCAN+rVV10 without spin, then relaxed each glass's atoms and volume at 0 K. The melts were cooled under a load, which was chosen to bring six trial glasses near their measured densities. So fast a quench leaves more disorder than a real glass has, and the composition may really crystallise or unmix.", "cell": "Number 6 of 6. One cell's values scatter about the glass's.", "atoms_in_the_cell": {"Ge": 49, "Sb": 18, "Se": 33}, "structure": {"method": "A learned potential's quench, last relaxed in r²SCAN+rVV10 by our DFT code.", "cubic_cell_side_angstrom": 13.941, "positions_angstrom": {"Ge": [[2.5, 0.42, 10.78], [7.94, 11.05, 13.16], [13.12, 0.68, 10.95], [1.77, 5.44, 13.12], [4.44, 3.79, 10.5], [2.9, 6.81, 2.25], [4.85, 6.19, 5.27], [4.5, 6.02, 7.65], [9.43, 10.56, 7.64], [5.15, 5.92, 1.82], [6.89, 4.18, 10.28], [12.39, 7.81, 7.38], [12.45, 5.5, 8.25], [3.68, 8.18, 8.6], [2.9, 13.26, 4.85], [5.21, 11.55, 10.18], [9.04, 0.44, 6.06], [10.04, 13.44, 3.61], [3.12, 7.7, 4.47], [5.47, 4.58, 13.77], [8.06, 4.21, 6.45], [3.97, 9.91, 4.82], [9.64, 7.42, 9.94], [9.17, 5.95, 5.14], [10.76, 1.16, 13.29], [5.16, 9.02, 10.49], [11.9, 12.92, 13.89], [6.84, 5.47, 8.23], [0.86, 5.26, 9.29], [10.87, 7.72, 5.44], [1.95, 12.61, 12.39], [11.96, 12.78, 5.42], [3.93, 12.52, 13.91], [6.61, 0.79, 12.03], [8.79, 11.11, 1.61], [9.88, 8.64, 1.81], [5.94, 12.39, 12.4], [6.7, 13.79, 7.01], [2.52, 4.48, 3.04], [1.09, 12.79, 6.72], [4.28, 1.77, 11.81], [4.65, 0.32, 1.84], [11.71, 11.24, 12.1], [4.29, 2.37, 0.22], [0.56, 9.24, 7.23], [8.72, 7.37, 12.28], [4.96, 4.32, 3.68], [0.86, 7.01, 0.96], [0.43, 1.61, 12.96]], "Sb": [[0.07, 4.18, 4.15], [13.33, 9.1, 12.23], [9.83, 2.62, 7.63], [12.2, 8.11, 3.19], [6.53, 10.61, 4.76], [7.21, 2.94, 4.19], [7.42, 7.25, 2.15], [0.51, 9.68, 0.88], [12.67, 5.57, 2.01], [3.46, 9.93, 0.55], [7.95, 4.76, 12.67], [2.97, 3.92, 8.26], [8.96, 4.79, 2.7], [1.26, 10.66, 10.73], [13.36, 1.48, 3.2], [7.72, 1.71, 9.71], [7.06, 7.62, 4.93], [8.2, 1.74, 0.2]], "Se": [[0.81, 1.38, 9.3], [12.46, 2.63, 0.19], [9.97, 9.95, 5.27], [2.75, 11.35, 3.37], [2.64, 1.02, 3.18], [10.65, 7.64, 13.67], [11.27, 9.04, 9.13], [3.45, 12.86, 9.16], [10.74, 5.31, 9.98], [6.96, 8.79, 12.94], [1.06, 7.38, 5.59], [5.4, 13.39, 5.0], [6.46, 10.35, 2.21], [10.53, 12.88, 7.5], [6.96, 11.92, 8.52], [10.83, 1.84, 3.68], [10.86, 1.5, 10.91], [5.69, 1.76, 8.07], [8.07, 13.66, 1.83], [3.51, 10.19, 7.15], [4.04, 5.69, 12.06], [9.45, 11.24, 11.28], [0.2, 4.62, 11.54], [3.14, 9.06, 12.02], [13.72, 11.08, 5.41], [2.13, 3.48, 0.78], [1.45, 7.58, 9.46], [12.8, 12.32, 10.19], [11.8, 12.17, 2.15], [11.9, 3.94, 6.5], [7.81, 7.68, 8.4], [0.41, 13.27, 0.24], [13.57, 0.74, 5.86]]}}, "density": {"method": "The volume that VASP's r²SCAN+rVV10 gave after the learned potential's quench.", "known_error": "It was about 4% under the measured density in 32 chalcogenide glasses and films.", "g_per_cm3": 5.12}, "thermal_conductivity": {"method": "Calculated by the harmonic theory of Allen and Feldman, in r²SCAN+rVV10 without spin, by our plane-wave PAW DFT code. That relaxed the cell's atoms again at its volume, to 0.003 eV/Å, and found its force constants by perturbation theory, at 300 eV and Γ. They were interpolated to 4×4×4 wavevectors, with the long-ranged forces of the Born charges. A mode's diffusivity sums its couplings to the others by the heat flux, and we gave that sum's delta function a Gaussian's standard deviation of 0.43 meV, which is four spacings of the lower half of the modes. The modes have Bose–Einstein statistics, and the structure is frozen at every temperature. Anharmonicity, the long free paths of sound waves, any electrons' heat and a film's interfaces are left out.", "known_error": "It usually reads low, and it failed its check on changes. For about 35 chalcogenide glasses and films at room temperature, it gave a median of about 0.75 of the measured value, and 0.6 to 1.15 for eight in ten. Most bulk selenides read about 0.7, as did Ge₂Sb₂Te₅, the best-measured film, while one laboratory's films and two Te-rich glasses mostly read high. It followed the changes among bulk Ge–Ga–Se glasses, but among like tellurides it did worse than assuming none. Other temperatures are unchecked, and many such glasses soften or crystallise below 600 K.", "at_300_k_w_per_m_k": 0.208, "along_x_y_and_z_at_300_k_w_per_m_k": [0.243, 0.186, 0.195], "by_temperature_w_per_m_k": {"100 K": 0.186, "150 K": 0.199, "200 K": 0.204, "250 K": 0.207, "300 K": 0.208, "400 K": 0.209, "500 K": 0.21, "600 K": 0.211}}, "dielectric_response": {"method": "Perturbation theory in r²SCAN+rVV10 by our DFT code, on one shifted k-point, with the ions' part from the harmonic modes at Γ. One soft mode can dominate that part in a cell.", "known_error": "These weren't checked against measurements, and defect levels in a quenched cell's gap can inflate them. In 99 chalcogenide cells the electronic constant was a median 6% above that of a method in VASP, and the static one 9%. In this cell, the program warned that the k-points may be too few for this response.", "electronic_dielectric_constant": 18.5, "static_dielectric_constant": 27.4, "mean_born_charges_e": {"Ge": 1.28, "Sb": 0.73, "Se": -2.3}}, "run_times": ["r²SCAN+rVV10 relaxation, perturbation theory with a field and Allen–Feldman sums in our DFT code (100 atoms): 970 s on 16 vCPUs (AMD EPYC)."]}